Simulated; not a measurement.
{"what": "The least recoil energy that knocks MoH off a surface, as in sputtering and in the ion step of plasma atomic layer etching", "surface": "bare Mo(110), then modified (added H: 24 in the cell, or 28.6 per nm²)", "kick": "It's given to the group MoH, led by its Mo, with ligands that it shared with its neighbours, along the outward normal.", "series": "Other records change the material, its ending, the modifier, its coverage, the kicked atoms or the angle.", "method": "Born–Oppenheimer molecular dynamics in plane-wave PAW DFT, with r²SCAN in VASP, a cutoff of 400 eV and no dipole correction. It has a shifted 2×2 mesh, Gaussian smearing of 0.2 eV, whose free energy it follows, and the PAW files H and Mo.", "search": "The kicked atoms are given one common velocity, and the rest start still, at 0 K. Velocity Verlet moves them on VASP's forces, with no thermostat and a time step that keeps each move under about 0.1 Å. As bonds stretch, the electrons are solved again from spin-polarised starts, and a lower state is taken. A trial near the threshold then goes back to about where that state became the lower. The energy that it still gains is added to the outward motion of the kicked atoms and their ligands. A trial ends once the leading atom has turned back, or has come clear, with whatever it carries, by 2.5 Å more than the covalent radii's sum and at least 4 Å, or by 0.8 Å less once it's over the whole slab and pulled by under 0.2 eV/Å. One that does neither in 1.6 ps or 700 steps, or that nears the slab's next image, counts as not leaving. One that is clear counts as leaving if it has energy to spare. That is its kinetic energy along the normal, less the binding that remains and the numerical drift of the total energy, of which a hot molecule, or one with atoms that weren't kicked, is charged only its rise's share. The binding comes from the slab and the fragment calculated apart, each neutral and as it stands. Kicks are tried until one that takes it off and one that doesn't lie within 6%. That assumes that a stronger kick never does less, which can fail where the atom runs into others or can take them with it. Where that seemed likely, a weaker kick was tried too.", "limits": "This is one site and one direction, and counts only the first flight. What leaves is taken to be neutral, and the electrons stay in their lowest state that was found. Their total spin is free to change, which a real flight may be too quick for, and would then cost more. There are no vibrations, which would spread the threshold, and no spin–orbit coupling, which would lower it for a heavy open-shell atom. It isn't the ion energy at which sputtering begins, since an ion passes on only part of its energy, and that has to be turned outwards.", "check_against_measurements": "Three thresholds in r²SCAN were checked against electron-beam damage. A threshold's largest part is the energy to free an atom, which was checked by 24 elements' cohesive energies, without zero-point or spin–orbit terms. In r²SCAN those are a mean of 0.36 eV (6%) off, and the differences between elements 0.51 eV (25%), of which 94% have the right sign. The three thresholds meet the marks that were set beforehand, but those differences miss theirs, of 20%, so a comparison between elemental solids is rough. Mo's own cohesive energy is 5.70 eV, 16.5% under the measured one (Kittel, 2005). Its bonds to other elements weren't checked.", "slab": "Mo₆₀H₂₄, over 84 Å². The slab was cut from the bulk crystal, with 5 atomic layers. The lowest 2 are held at the bulk's places. The modified layer is the lowest, in r²SCAN+rVV10 in our DFT code, of those that learned potentials proposed after 26,161 trial structures. A plasma leaves a layer that is less ordered, and often thicker. Its lattice is r²SCAN+rVV10's, from our DFT code. Its free atoms were relaxed in r²SCAN in VASP, to a largest force of 0.04 eV/Å.", "threshold_in_r²SCAN": {"eV": 10.7, "between_eV": [10.41, 10.98], "found": "as the middle of those two kicks, to within 2.7%", "the_Mo_leaves_just_above_it_as": "MoH"}, "the_kicked_atoms": {"about": "In r²SCAN, before the kick. Bonds are judged by distance, up to 1.25 times the covalent radii's sum, but none is counted between a compound's cations, and only one for an H on a non-metal. Bader's charges scatter by about 0.1 e between like atoms.", "kicked_mass_Da": 97.0, "depth_of_the_Mo_under_the_highest_atom_Å": 2.81, "bonds_to_the_rest_Å": {"Mo–Mo": [2.69, 2.73, 2.77, 2.83, 2.83, 2.85, 3.13, 3.17, 3.25, 3.27], "Mo–H": [1.85, 1.92, 1.93, 1.95], "H–Mo": [1.82]}, "bonds_within_the_group_Å": {"Mo–H": [1.85]}, "in_the_way": "Going straight, a kicked Mo would pass 1.40 Å from H 40. They're 1.85 Å apart at rest, and their covalent radii sum to 1.85. So it probably has to squeeze past, and the threshold may not be a measure of its bonds alone.", "Bader_charges_e": {"the_kicked_Mo": 0.58, "the_whole_group": 0.32, "mean_of_the_atoms_that_hold_it": {"H": -0.34, "Mo": 0.38}}}, "frozen_removal_energy": {"about": "The energy to take the kicked atoms far away with every atom frozen, theirs and the slab's, as single points on the r²SCAN structure. The slab and the free atoms are each neutral, and each the lowest that a few starting spins led to. The other methods start from r²SCAN's electronic states, and only rVV10 has long-range dispersion. Nothing relaxes, so it's more than a desorption energy.", "eV": {"r²SCAN": 8.73, "r²SCAN+rVV10": 9.15, "PBEsol": 10.39, "RPBE": 8.12}, "the_methods": "agree that it costs energy", "spread_eV": 2.27, "spread_%_of_r²SCAN's": 26.1, "moments_in_r²SCAN_μB": {"free MoH": 5, "the slab that is left": 0.62}, "note": "The slab that is left has 0.0 μB in PBEsol and 0.0 μB in RPBE."}, "trials_in_r²SCAN": [{"kick_eV": 10.41, "outcome": "the Mo turned back", "after_fs": 317, "steps_calculated": 240, "highest_rise_of_the_group's_centre_Å": 4.57, "gained_by_changes_of_spin_state_eV": 0.01, "drift_of_the_total_energy_%_of_the_kick": 0.1}, {"kick_eV": 10.98, "outcome": "MoH leaves", "kicked_atoms_that_the_Mo_left_behind": ["H"], "after_fs": 281, "steps_calculated": 199, "highest_rise_of_the_group's_centre_Å": 5.65, "kinetic_energy_along_the_normal_eV": 0.3, "binding_that_remains_eV": 0.11, "spare_eV": 0.18, "gained_by_changes_of_spin_state_eV": 0.05, "drift_of_the_total_energy_%_of_the_kick": 0.3}, {"kick_eV": 11.58, "outcome": "MoH leaves", "kicked_atoms_that_the_Mo_left_behind": ["H"], "after_fs": 235, "steps_calculated": 176, "highest_rise_of_the_group's_centre_Å": 5.77, "kinetic_energy_along_the_normal_eV": 0.91, "binding_that_remains_eV": 0.18, "spare_eV": 0.71, "gained_by_changes_of_spin_state_eV": 0.02, "drift_of_the_total_energy_%_of_the_kick": 0.4}, {"kick_eV": 12.52, "outcome": "MoH leaves", "kicked_atoms_that_the_Mo_left_behind": ["H"], "after_fs": 212, "steps_calculated": 160, "highest_rise_of_the_group's_centre_Å": 6.07, "kinetic_energy_along_the_normal_eV": 1.82, "binding_that_remains_eV": 0.13, "spare_eV": 1.67, "gained_by_changes_of_spin_state_eV": 0.06, "drift_of_the_total_energy_%_of_the_kick": 0.5}], "the_slowest_flight_that_left": {"about": "In r²SCAN, after the kick of 10.98 eV. The rise, the kinetic energy and the pull are along the normal, for the centre of mass of the kicked atoms with any ligands that hung on them, less any that have broken away. Their moment is that within the PAW spheres, which hold only part of it.", "columns": ["fs", "rise_Å", "kinetic_energy_eV", "the_cell's_potential_energy_eV", "pull_back_eV_per_Å", "moment_μB"], "rows": [[12.44, 0.57, 9.57, 1.06, 3.48, 0.0], [24.17, 1.06, 7.87, 2.57, 3.36, 1.19], [37.17, 1.55, 6.65, 3.63, 1.87, 1.99], [50.69, 2.02, 5.73, 4.3, 2.11, 2.51], [65.85, 2.51, 4.53, 5.22, 2.69, 2.94], [83.7, 3.0, 3.24, 6.09, 2.58, 3.43], [105.9, 3.51, 2.07, 7.79, 2.39, 3.58], [134.6, 4.02, 1.32, 8.55, 0.8, 3.53], [167.2, 4.51, 1.0, 8.84, 0.92, 3.66], [208.02, 5.01, 0.57, 8.7, 1.55, 3.81], [262.24, 5.51, 0.31, 8.64, 0.54, 4.0]], "hardest_pull_eV_per_Å": 3.94, "at_a_rise_of_Å": 0.98, "as_MoH_comes_clear": {"angle_from_the_normal_deg": 30, "kinetic_energy_of_its_sideways_motion_eV": 0.1, "kinetic_energy_of_its_rotation_and_vibration_eV": 0.07, "kinetic_energy_of_the_slab_eV": 2.24, "largest_move_of_an_atom_of_the_slab_Å": 1.8}}, "tests_of_the_method": {"The frozen removal energy in r²SCAN on a shifted 4×4 mesh": {"eV": 8.73, "difference_eV": 0.0, "difference_%": 0.1}}, "structure": {"about": "In Å, with atoms counted from 0.", "cell": [[10.428, 0.0, 0.0], [-3.792, 8.044, 0.0], [0.0, 0.0, 25.9]], "symbols": ["Mo", "Mo", "Mo", "Mo", "Mo", "Mo", "Mo", "Mo", "Mo", "Mo", "Mo", "Mo", "Mo", "Mo", "Mo", "Mo", "Mo", "Mo", "Mo", "Mo", "Mo", "Mo", "Mo", "Mo", "Mo", "Mo", "Mo", "Mo", "Mo", "Mo", "Mo", "Mo", "Mo", "Mo", "Mo", "Mo", "Mo", "Mo", "Mo", "Mo", "H", "H", "H", "H", "H", "H", "H", "Mo", "Mo", "Mo", "Mo", "Mo", "Mo", "Mo", "Mo", "Mo", "Mo", "Mo", "Mo", "Mo", "Mo", "Mo", "H", "H", "H", "H", "H", "H", "H", "H", "H", "H", "Mo", "H", "H", "H", "H", "Mo", "Mo", "Mo", "Mo", "H", "H", "H"], "positions": [[-0.474, 4.692, 2.0], [0.0, 7.373, 2.0], [1.422, 0.67, 2.0], [1.896, 3.352, 2.0], [2.37, 6.033, 2.0], [4.266, 2.011, 2.0], [4.74, 4.692, 2.0], [5.214, 7.373, 2.0], [6.636, 0.67, 2.0], [7.11, 3.352, 2.0], [-2.844, 6.033, 2.0], [-0.948, 2.011, 2.0], [0.948, 5.362, 4.223], [5.214, 0.0, 4.223], [2.844, 1.341, 4.223], [3.318, 4.022, 4.223], [3.792, 6.703, 4.223], [5.688, 2.681, 4.223], [6.162, 5.362, 4.223], [0.0, 0.0, 4.223], [8.058, 1.341, 4.223], [-1.896, 4.022, 4.223], [-1.422, 6.703, 4.223], [0.474, 2.681, 4.223], [2.38, 6.031, 6.431], [6.612, 0.653, 6.474], [4.262, 2.02, 6.452], [4.746, 4.688, 6.444], [5.221, 7.389, 6.451], [7.117, 3.357, 6.46], [3.802, 6.677, 8.669], [8.076, 1.361, 8.689], [5.638, 2.654, 8.666], [6.174, 5.395, 8.682], [-0.014, -0.001, 8.703], [-1.914, 3.998, 8.689], [5.203, 7.353, 10.867], [-2.987, 5.948, 10.968], [1.432, 0.662, 11.049], [-0.401, 4.823, 10.878], [0.247, 1.401, 12.262], [4.621, 8.83, 11.891], [5.689, 5.812, 11.915], [-3.016, 4.68, 12.348], [-3.594, 7.478, 11.916], [5.9, 4.006, 9.939], [0.167, 3.312, 11.796], [9.468, 2.007, 6.437], [13.749, -3.348, 6.432], [11.389, -2.004, 6.476], [11.844, 0.679, 6.43], [12.321, 3.342, 6.439], [14.214, -0.672, 6.446], [10.903, 2.681, 8.661], [15.159, -2.691, 8.616], [12.786, -1.323, 8.65], [13.249, 1.323, 8.656], [7.109, -4.01, 8.683], [5.244, 0.002, 8.663], [12.27, 3.298, 10.721], [4.276, 1.963, 11.033], [6.787, 0.758, 10.761], [7.131, -2.786, 12.319], [11.699, 4.853, 11.786], [14.932, -1.504, 10.041], [12.975, 1.971, 11.891], [4.287, 0.816, 12.512], [4.323, 3.299, 12.331], [13.631, 0.442, 10.308], [5.245, -1.159, 12.374], [7.276, -0.754, 11.829], [13.639, -2.63, 12.661], [13.807, -0.877, 12.27], [12.394, 0.167, 12.751], [14.371, -0.746, 13.858], [5.008, 0.258, 10.59], [12.96, -1.522, 10.589], [-0.921, 2.05, 10.953], [7.333, 3.394, 10.998], [6.166, -1.975, 10.95], [8.258, -3.428, 11.0], [12.921, -1.334, 13.596], [9.83, -5.881, 11.868], [8.493, 2.824, 12.32]], "held_atoms": [0, 1, 2, 3, 4, 5, 6, 7, 8, 9, 10, 11, 12, 13, 14, 15, 16, 17, 18, 19, 20, 21, 22, 23], "kicked_atoms": [38, 73], "direction_of_the_kick": [0, 0, 1], "moves_of_over_0.2_Å_by_the_end_of_the_trial_at_10.98_eV": {"Mo 36": [0.16, 0.11, 0.09], "Mo 37": [0.0, 0.04, 0.29], "Mo 38": [0.21, 0.16, 5.71], "Mo 39": [-0.09, -0.19, 0.27], "H 40": [0.51, 0.58, -0.56], "H 41": [1.79, -0.12, 0.02], "H 42": [0.51, 0.8, 0.51], "H 43": [-0.46, -0.16, 0.12], "H 44": [1.19, -0.32, 0.74], "H 46": [-0.85, -0.11, 0.56], "Mo 54": [-0.02, 0.0, 0.21], "H 62": [0.15, 0.14, 0.13], "H 64": [-0.22, -0.29, 0.42], "H 65": [-1.17, -2.72, 5.36], "H 66": [-0.46, 0.04, -0.06], "H 67": [-0.8, -0.05, -0.16], "H 68": [-0.67, 1.04, 0.14], "H 69": [-0.18, -0.1, 0.12], "H 70": [0.06, 0.21, 0.27], "H 71": [-0.64, 0.03, 0.01], "Mo 72": [-0.2, -0.02, 0.29], "H 73": [0.17, 0.02, 0.52], "H 74": [-0.23, 0.13, 0.33], "H 76": [-0.61, 0.75, -0.06], "H 81": [-0.08, 0.02, 0.34], "H 82": [-0.17, 0.01, 0.14], "H 83": [-0.47, -1.0, -0.35]}}, "run_times": ["r²SCAN relaxation in VASP (84 atoms): 966 s on 32 vCPUs (AMD EPYC).", "single point in VASP (r²SCAN), 7 runs (82 to 84 atoms): 229 to 6,788 s each on 32 vCPUs (AMD EPYC, Intel Xeon).", "single points of a free atom or molecule in VASP, in several spin states (r²SCAN), 4 runs (2 atoms): 226 to 357 s each on 16 vCPUs (AMD EPYC).", "a leg of a r²SCAN trajectory in VASP, 24 runs (84 atoms): 1,838 to 10,629 s each on 32 vCPUs (AMD EPYC, Intel Xeon).", "single points in VASP (r²SCAN, r²SCAN+rVV10, PBEsol, RPBE), 2 runs (82 to 84 atoms): 358 to 980 s each on 32 vCPUs (AMD EPYC).", "single points of a free atom or molecule in VASP, in several spin states (r²SCAN, r²SCAN+rVV10, PBEsol, RPBE) (2 atoms): 183 s on 16 vCPUs (AMD EPYC).", "r²SCAN single point in VASP, with Bader's charges by critic2 (84 atoms): 365 s on 32 vCPUs (AMD EPYC)."]}